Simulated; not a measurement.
{"formula": "Ba2IrNbO6", "space_group": "Fm-3m", "property": "phonon spectrum", "method": {"name": "harmonic phonons by finite displacements in r²SCAN", "program": "The DFT code for the forces and phonopy 4.13 for the interpolation, with our own scripts for the force constants and sums", "known_error": "In our tests of r²SCAN on insulators without moments, the highest optical frequency at Γ, without any longitudinal shift, was typically 1.3% from the measured one (91 crystals) and the entropy at 298 K 1.2% (62), with nine in ten within about 6 and 4%, but one soft polar mode was 30% too low."}, "notes": ["The force constants are from frozen waves at 6 distinct wavevectors, on a superlattice that is at least 16 Å across.", "The LO–TO splitting is from Born charges and ε∞ found by perturbation theory with r²SCAN.", "The sums over the modes are given whether or not the crystal survives to each temperature, and leave out anharmonicity and thermal expansion.", "An instability between the calculated wavevectors could be missed, as could a weak one to a uniform strain.", "The Debye temperature is that of a Debye spectrum with the same mean frequency, and can lie far from the usual one, which rests on the sound waves.", "The dispersion's lines are in the reciprocal axes of the conventional cell, and run from Γ up to the wave that doubles the primitive cell. A point with * is interpolated, which is least sure for the lowest branches, and can make a real mode imaginary. At ζ = 0 the longitudinal modes have their shift for that direction.", "The values leave out spin–orbit coupling.", "The remaining notes are on the crystal's structure and ground state.", "In our tests on compounds of Rh, Ir, Pd, Pt or Au with oxygen or a halogen, the gap in r²SCAN was typically 30 to 50% narrower than HSE06's, which may itself be too wide.", "With spin–orbit coupling a gap in r²SCAN is usually too narrow, so it needn't be nearer the real one than the gap without."], "values": {"has_imaginary_modes": false, "highest_frequency_cm-1": 772, "optical_frequencies_at_gamma_cm-1": [123, 123, 123, 128, 128, 128, 154, 154, 154, 261, 261, 261, 319, 319, 319, 355, 355, 355, 380, 380, 380, 532, 532, 532, 691, 691, 772], "frequencies_at_zone_boundary_cm-1": {"L": [89, 89, 100, 102, 102, 123, 154, 154, 182, 195, 195, 219, 248, 260, 292, 292, 300, 300, 342, 342, 392, 392, 425, 428, 603, 603, 665, 665, 736, 753], "X": [97, 97, 97, 98, 98, 130, 130, 154, 166, 172, 216, 240, 240, 241, 241, 339, 342, 342, 345, 345, 362, 362, 418, 432, 533, 533, 535, 691, 728, 769]}, "dispersion_cm-1": {"(ζ, 0, 0)": {"ζ = 0": [0, 0, 0, 123, 123, 123, 128, 128, 147, 154, 154, 154, 261, 261, 265, 319, 319, 319, 355, 355, 380, 380, 380, 412, 532, 532, 691, 691, 701, 772], "ζ = 1/2": [61, 61, 110, 113, 113, 115, 127, 127, 163, 170, 206, 206, 231, 267, 267, 303, 303, 330, 352, 352, 383, 383, 400, 428, 532, 532, 644, 691, 727, 767], "ζ = 1": [97, 97, 97, 98, 98, 130, 130, 154, 166, 172, 216, 240, 240, 241, 241, 339, 342, 342, 345, 345, 362, 362, 418, 432, 533, 533, 535, 691, 728, 769]}, "(ζ, ζ, 0)": {"ζ = 0": [0, 0, 0, 123, 123, 123, 128, 128, 147, 154, 154, 154, 261, 261, 265, 319, 319, 319, 355, 355, 380, 380, 380, 412, 532, 532, 691, 691, 701, 772], "ζ = 1/2": [80, 81, 99, 109, 111, 129, 132, 154, 169, 201, 201, 219, 227, 271, 275, 292, 295, 329, 340, 361, 382, 390, 414, 431, 532, 603, 663, 665, 730, 761], "ζ = 1": [97, 97, 97, 98, 98, 130, 130, 154, 166, 172, 216, 240, 240, 241, 241, 339, 342, 342, 345, 345, 362, 362, 418, 432, 533, 533, 535, 691, 728, 769]}, "(ζ, ζ, ζ)": {"ζ = 0": [0, 0, 0, 123, 123, 123, 128, 128, 147, 154, 154, 154, 261, 261, 265, 319, 319, 319, 355, 355, 380, 380, 380, 412, 532, 532, 691, 691, 701, 772], "ζ = 1/4*": [58, 58, 101, 111, 116, 116, 140, 140, 147, 182, 182, 189, 251, 264, 264, 302, 316, 316, 350, 350, 387, 387, 398, 426, 559, 559, 683, 683, 700, 770], "ζ = 1/2": [89, 89, 100, 102, 102, 123, 154, 154, 182, 195, 195, 219, 248, 260, 292, 292, 300, 300, 342, 342, 392, 392, 425, 428, 603, 603, 665, 665, 736, 753]}}, "density_of_states": {"bin_width_cm-1": 40, "percent_of_modes": [0, 2, 15, 10, 7, 8, 8, 6, 10, 8, 6, 0, 0, 4, 3, 2, 3, 2, 3, 3]}, "mean_frequency_cm-1": 320, "mean_frequency_by_element_cm-1": {"Ba": 113, "Ir": 185, "Nb": 260, "O": 421}, "debye_temperature_of_the_mean_frequency_K": 613, "widest_gap_cm-1": 99, "branch_groups": [{"branches": 24, "range_cm-1": [0, 433], "kinetic_energy_percent": {"O": 51, "Ba": 25, "Ir": 12, "Nb": 12}}, {"branches": 5, "range_cm-1": [532, 736], "kinetic_energy_percent": {"O": 96}}, {"branches": 1, "range_cm-1": [753, 772], "kinetic_energy_percent": {"O": 99}}], "zero_point_energy_meV_per_atom": 59.5, "vibrational_free_energy_meV_per_atom": {"50 K": 59, "100 K": 57, "200 K": 47, "298 K": 28, "600 K": -68, "1000 K": -251}, "vibrational_entropy_J_per_K_mol_atoms": {"50 K": 1.5, "100 K": 5.9, "200 K": 14.9, "298 K": 22.2, "600 K": 37.5, "1000 K": 49.7}, "isochoric_heat_capacity_J_per_K_mol_atoms": {"50 K": 3.7, "100 K": 9.4, "200 K": 16.5, "298 K": 20.0, "600 K": 23.4, "1000 K": 24.4}, "isochoric_specific_heat_at_298_K_J_per_g_K": 0.304, "mean_on_site_force_constant_N_per_m": {"Ba": 116, "Ir": 492, "Nb": 449, "O": 198}, "rms_displacement_along_one_axis_at_298_K_Å": {"Ba": 0.073, "Ir": 0.046, "Nb": 0.053, "O": 0.077}, "rms_displacement_along_one_axis_at_0_K_Å": {"Ba": 0.034, "Ir": 0.024, "Nb": 0.03, "O": 0.056}}, "structure": {"cell": {"a": 8.113}, "sites": [["Ba", "8c", 0.25, 0.25, 0.25], ["Ir", "4a", 0, 0, 0], ["Nb", "4b", 0.5, 0.5, 0.5], ["O", "24e", 0.2542, 0, 0]], "relaxed_in": "r²SCAN", "starting_structure": "a calculated one from the Alexandria database"}, "ground_state": {"method": "r²SCAN", "program": "dft", "energy_above_hull_meV_per_atom": 10, "magnetic_order": "none"}, "notes_on_the_results": {"notes": ["The optical frequencies at Γ are without the shift of the longitudinal modes, which takes none above the highest.", "The zone's boundary is listed only where a wave doubles the cell. The softest mode there has 85% of its kinetic energy on Ba and 12% on Nb, and moves the atoms mostly across the wavevector. Ba moves furthest."]}, "run_times": {"this_property": ["r²SCAN single point (10 atoms, 256 k-points): 7 s on 4 vCPUs (AMD EPYC).", "r²SCAN single point, 24 runs: from 10 s (10 atoms, 256 k-points) to 50 s (40 atoms, 64 k-points) on 16 vCPUs (AMD EPYC), summing to 11 min.", "r²SCAN DFPT permittivity and Born charges with their ground state (10 atoms, 5×5×5 k-mesh, further k-points of its own for the field's response): 28 s on 4 vCPUs (AMD EPYC).", "phonopy, phonon spectrum and thermal properties from given force constants (10 atoms): 2 s on 4 vCPUs (AMD EPYC).", "phonopy, phonon density of states from given force constants (10 atoms): 2 s on 4 vCPUs (AMD EPYC).", "phonopy, phonon dispersion from given force constants (10 atoms): 2 s on 4 vCPUs (AMD EPYC).", "Together these used 3.0 vCPU-hours."]}}